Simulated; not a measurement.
{"fragment": "Rh(acac)(CO)2", "formula": "RhC7H7O4", "abbreviations": {"acac": "acetylacetonate, C5H7O2"}, "face": "RhAl(110)", "about": "Part of a network of reactions for the thermal atomic layer deposition of RhAl on itself. The slab was cut from the crystal at rev-vdW-DF2's lattice (a = 2.990 Å), and is 6.4 Å thick, with its lowest 50% of atoms held and Al and Rh outermost. In rev-vdW-DF2 it had the lowest surface energy of 8 endings of 5 low-index faces that aren't polar, each in its smallest cell, at chemical potentials midway between those of the film's equilibria with its two neighbouring solids. In rev-vdW-DF2's tests of this slab with Cl, CO and an adatom, a finer k-mesh than the energies' moved an energy of adsorption by up to 0.04 eV (2.3%), a wider cell (where the site was the same) by 0.009 eV (0.5%), and more held layers by 0.06 eV (3.7%), where the percentages are of those energies' mean size.", "method": "Plane-wave PAW DFT. rev-vdW-DF2 made the structures and vibrations, from starts that learned potentials proposed, and r²SCAN+rVV10, optB88-vdW and RPBE are single points on those structures. optB88-vdW is close kin to rev-vdW-DF2, so their agreement shows little, and RPBE has no dispersion, so it binds large fragments too weakly. A star marks what is adsorbed. Each fragment is alone in its cell on a clean face, where a film that grows is crowded and rough. Energies are electronic, with no zero-point energy unless they say so. The slab is Al56Rh56, with its lowest 56 atoms held, in a cell of 1.77 nm² by 25 Å, with a dipole correction. Its k-mesh is 2×2 shifted for structures and 2×2 shifted for energies, which are extrapolated from a Gaussian smearing of 0.2 eV. Each energy had a search for lower electronic states. rev-vdW-DF2's also tested for a magnet, and the other methods have spin only where it found one. Free molecules and solids were relaxed in rev-vdW-DF2 too, in cells and meshes of their own, and each method has one cutoff for them and the slab. Atoms count as bonded within 1.22 times the sum of their covalent radii plus 0.1 Å, and hollows of different stacking aren't told apart. Wavenumbers are with the slab held still, so by the reduced mass the stretch of a bond to one of its atoms is too low, by up to about half where that atom is much the lighter.", "search": "The learned potential PET-MAD relaxed 112 starts, which were made by bringing the free molecule down onto the face, and as that could put its centre on the slab, 72 more that were docked. It then tried 96 changes to the lowest. Another learned potential relaxed 144 more starts. DFT relaxed 4 of the proposed structures.", "known_errors": ["Against 9 binding energies of H, O and small molecules on Ru, Rh and Ir, derived from measurements, the mean absolute error was 0.33 eV (29% of the mean size) in rev-vdW-DF2, 0.49 (43%) in r²SCAN+rVV10, 0.33 (29%) in optB88-vdW and 0.29 (25%) in RPBE. In rev-vdW-DF2, all of them were too strong. RPBE's error is mostly that of NH₃ and two alkanes, which it binds too weakly or not at all. In rev-vdW-DF2, 7 differences between them of over 0.2 eV (0.61 on average) were 25% off, and 100% had the right sign. So rev-vdW-DF2 missed our pass mark (0.2 eV and 25%, with differences under 50% off and 85% right in sign). Trends between faces are barely tested. No measured case had a halogen, a precursor or a large ligand, or was on Mo or a compound.", "In all 26 whole reactions that were checked against tabulated enthalpies (of metal halides, carbonyls and RuO₄), all four methods put the way from the gaseous precursor to the film too far uphill, by a mean 1.6 to 1.9 eV a molecule (47% to 57% of the mean size). Their spread doesn't show this error, and how it's shared among the steps is unknown.", "A random 75 early fragments were searched again, about three times as hard and from another seed. In rev-vdW-DF2 that found a state over 0.1 eV lower (3% of a mean formation energy) in 6 of them, by at most 0.8 eV. The larger ones among them had had about 50 to 65 starts on PET-MAD, where later ones have 112."], "adsorption_energy_eV": {"reaction": "Rh(acac)(CO)2(g) → Rh(acac)(CO)2*", "rev-vdW-DF2": -2.77, "r²SCAN+rVV10": -3.21, "optB88-vdW": -2.69, "RPBE": -0.36, "range": "2.85 eV, 126% of their mean size (0.52 eV without RPBE)", "signs": "agree"}, "formation_energy_eV": {"reaction": "Rh(solid) + 7 CH4(g) + 4 H2O(g) → Rh(acac)(CO)2* + 14.5 H2(g)", "rev-vdW-DF2": 6.96, "r²SCAN+rVV10": 7.77, "optB88-vdW": 6.66, "RPBE": 10.04, "range": "3.38 eV, 43% of their mean size (1.11 eV without RPBE)", "signs": "agree"}, "desorption": {"about": "Whole, by detailed balance with an ideal gas, assuming that every collision sticks with no barrier, on 15 sites a nm². It may react sooner. The adsorbate's atoms vibrate harmonically on a rigid slab, with imaginary modes and those under 50 cm⁻¹ raised to that, which understates the entropy of what is loosely bound.", "°C": [200, 300, 400], "rev-vdW-DF2_zero_point_change_on_adsorbing_eV": -0.06, "free_energy_of_adsorption_at_10_Pa_eV": {"rev-vdW-DF2": [-1.22, -0.89, -0.57], "r²SCAN+rVV10": [-1.66, -1.33, -1.01], "optB88-vdW": [-1.14, -0.81, -0.49]}, "log10_rate_constant_per_s": {"rev-vdW-DF2": [-9.3, -4.2, -0.6], "r²SCAN+rVV10": [-14.0, -8.0, -3.9], "optB88-vdW": [-8.5, -3.5, 0.0], "range": [5.5, 4.5, 3.9]}, "unbound_at_this_structure_or_too_weakly_bound_for_a_rate_in": ["RPBE"]}, "in_rev-vdW-DF2": {"bonded": "Rh to 1 Al and 2 Rh; C to 1 Rh (×4); O to 1 Al", "bonds_to_the_slab_Å": {"Rh1–Al(s)": [2.41], "Rh1–Rh(s)": [2.72, 2.93], "C8–Rh(s)": [2.29], "C10–Rh(s)": [2.27], "O15–Al(s)": [1.94], "C16–Rh(s)": [2.02], "C18–Rh(s)": [1.97]}, "own_bonds_Å": {"C2–C6": 1.51, "Rh1–O7": 2.09, "C6–O7": 1.26, "C6–C8": 1.45, "C8–C10": 1.44, "C10–C11": 1.51, "Rh1–O15": 2.25, "C10–O15": 1.38, "Rh1–C16": 2.02, "C16–O17": 1.18, "Rh1–C18": 2.01, "C18–O19": 1.18}, "bader_charge_e": -1.33, "bader_charges_e": {"Rh1": 0.19, "C2": 0.01, "C6": 0.82, "O7": -1.1, "C8": -0.11, "C10": 0.48, "C11": 0.01, "O15": -1.24, "C16": 0.81, "O17": -1.09, "C18": 0.78, "O19": -1.1}, "work_function_eV": {"clean": 5.02, "with_it": 4.73}, "d_band_centre_of_the_bonded_atoms_when_clean_eV": -1.62, "largest_move_of_a_slab_atom_Å": 0.26, "wavenumbers_cm-1": "57 66 75 88 97 113 134 144 156 175 209 212 213 227 246 271 296 325 363 389 397 406 414 443 465 495 532 539 585 649 811 880 907 965 982 988 1002 1120 1189 1270 1339 1348 1363 1393 1414 1421 1429 1507 1780 1799 2684 2929 2936 3004 3024 3046 3052", "poses_and_their_eV_above_it_on_the_structures_mesh": [["Rh to 1 Al and 2 Rh; C to 1 Rh (×4); O to 1 Al", 0.0], ["Rh to 1 Al and 2 Rh; C to 1 Rh (×2)", 0.09], ["Rh to 1 Al and 2 Rh; C to 1 Rh (×3)", 0.09], ["Rh to 1 Al and 2 Rh; O to 1 Al; C to 1 Rh (×2)", 0.14]], "structure_Å": "Rh1 0.00 0.00 1.97; C2 3.42 -2.28 3.46; H3 3.23 -2.41 4.53; H4 3.87 -3.20 3.07; H5 4.13 -1.44 3.34; C6 2.12 -1.94 2.78; O7 1.76 -0.73 2.83; C8 1.33 -3.06 2.28; H9 1.78 -4.02 2.57; C10 -0.08 -3.14 2.07; C11 -0.79 -4.36 2.62; H12 -1.66 -4.68 1.99; H13 -1.24 -4.08 3.59; H14 -0.12 -5.22 2.76; O15 -0.91 -2.05 1.98; C16 0.72 1.88 2.04; O17 0.94 2.52 3.01; C18 -1.90 0.64 1.86; O19 -2.56 0.90 2.81; Al(s) 0.92 -0.62 -0.17; Rh(s) 0.83 2.02 0.03; Rh(s) -1.72 0.41 -0.09; Rh(s) 0.93 -3.28 0.04; Al(s) -1.62 -2.20 0.18"}, "run_times": ["a search for a fragment's poses with the learned potential PET-MAD (131 atoms): 3,112 s on 16 vCPUs (Intel Xeon).", "relaxations with a learned potential, and not DFT (131 atoms): 53 s on one shared H100.", "rev-vdW-DF2 relaxation of a slab, 5 runs (112 to 131 atoms): 67 to 966 s each on 16 vCPUs (AMD EPYC, Intel Xeon).", "rev-vdW-DF2 single point on a slab, with a search for lower electronic states, 4 runs (112 to 131 atoms): 44 to 872 s each on 16 vCPUs (AMD EPYC, Intel Xeon).", "r²SCAN+rVV10 single point on a slab, with a search for lower electronic states, 2 runs (112 to 131 atoms): 207 to 259 s each on 16 vCPUs (AMD EPYC, Intel Xeon).", "optB88-vdW single point on a slab, with a search for lower electronic states, 2 runs (112 to 131 atoms): 58 to 170 s each on 16 vCPUs (AMD EPYC, Intel Xeon).", "RPBE single point on a slab, with a search for lower electronic states, 2 runs (112 to 131 atoms): 45 to 51 s each on 16 vCPUs (AMD EPYC, Intel Xeon).", "rev-vdW-DF2 force constants of an adsorbate by finite differences in the DFT code, 4 runs (131 atoms): 923 to 2,364 s each on 16 vCPUs (AMD EPYC, Intel Xeon)."]}